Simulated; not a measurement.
{"formula": "Cs2CaZn2O4", "space_group": "C2/m", "property": "electric field gradients and quadrupole couplings", "method": {"name": "r²SCAN", "program": "dft", "known_error": "In our tests on 74 crystals, 83 quadrupole couplings of various elements lay typically 10% from the measured ones, and within 25% four times in five, though small ones can be far off."}, "notes": ["The gradients are for atoms at rest. Vzz is the tensor's principal value of largest size. A coupling is the size of eQVzz/h, for the isotope's tabulated quadrupole moment Q (Stone, IAEA, INDC(NDS)-0833, 2021). A site's number counts its element's sites in the structure's order.", "The remaining notes are on the crystal's structure and ground state.", "The gap in r²SCAN is typically 20 to 30% too narrow, by our tests."], "caution": "Some of these results are doubtful; see the notes after them.", "values": {"sites": {"Cs": {"Vzz_1e21_V_per_m2": -8.2, "asymmetry": 0.28, "isotope": "133Cs", "quadrupole_coupling_size_MHz": 0.68, "highest_NQR_line_MHz": 0.145}, "Ca": {"Vzz_1e21_V_per_m2": 6.21, "asymmetry": 0.38, "isotope": "43Ca", "quadrupole_coupling_size_MHz": 6.13, "highest_NQR_line_MHz": 1.29}, "Zn": {"Vzz_1e21_V_per_m2": 7.23, "asymmetry": 0.75, "Vzz_axis": "at 80° to its shortest bond (to O)", "isotope": "67Zn", "quadrupole_coupling_size_MHz": 21.3, "highest_NQR_line_MHz": 5.88}, "O1": {"Vzz_1e21_V_per_m2": -3.96, "asymmetry": 0.9, "isotope": "17O", "quadrupole_coupling_size_MHz": 2.45, "highest_NQR_line_MHz": 0.658}, "O2": {"Vzz_1e21_V_per_m2": 6.53, "asymmetry": 0.1, "isotope": "17O", "quadrupole_coupling_size_MHz": 4.04, "highest_NQR_line_MHz": 1.21}}}, "structure": {"cell": {"a": 13.616, "b": 3.559, "c": 6.827, "beta": 107.58}, "sites": [["Cs", "4i", 0.1309, 0, 0.53], ["Ca", "2a", 0, 0, 0], ["Zn", "4i", 0.3292, 0, 0.027], ["O", "4i", 0.2001, 0, 0.1232], ["O", "4i", 0.468, 0, 0.2029]], "relaxed_in": "r²SCAN", "starting_structure": "a calculated one from the Alexandria database"}, "ground_state": {"method": "r²SCAN", "program": "dft", "energy_above_hull_meV_per_atom": 32, "magnetic_order": "none"}, "notes_on_the_results": {"notes": ["Where the asymmetry is near 1, Vzz's sign and axis say little."]}, "run_times": {"this_property": ["r²SCAN single point with electric field gradients (9 atoms, 270 k-points): 21 s on 4 vCPUs (Intel Xeon)."]}}